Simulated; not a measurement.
{"formula": "Ta2Co2Pd", "space_group": "P4/mbm", "property": "magnetic ordering temperature, exchange couplings and magnons", "method": {"name": "r²SCAN linear response, with a classical Monte Carlo", "program": "The DFT code and UppASD 6.0.2"}, "notes": ["The spins are turned slightly, with all the electrons free to relax, and the energy is mapped on E = −Σ J e·e over pairs of unit vectors, so a positive J favours parallel spins.", "The Curie–Weiss temperature is much rougher than an ordering temperature, and can have the wrong sign where couplings compete.", "A coupling's neighbours are the number of such pairs that an atom of its first site has, on average.", "The values leave out spin–orbit coupling.", "The remaining notes are on the crystal's structure and ground state.", "r²SCAN puts the magnetic metals Cr, Fe and Co too low in energy beside many of their compounds, so one that has been made can seem unstable, most of all where that element is among its competing phases.", "r²SCAN can give a metal moments that are too large, or that the real one lacks, and can choose the wrong order."], "caution": "Some of these results are doubtful; see the notes after them.", "values": {"neel_temperature_K": 128, "mean_field_temperature_K": 207, "curie_weiss_temperature_K": 52, "model_keeps_the_order": true, "magnon_bandwidth_meV": 267, "fastest_magnon_speed_km_per_s": 66, "mean_spins_by_hirshfeld_partitioning_μB": {"Co": 0.58}, "chief_couplings": [{"pair": "Co–Co", "distance_Å": 2.54, "neighbours": 1, "spins": "parallel", "J_meV": -3.8}, {"pair": "Co–Co", "distance_Å": 2.98, "neighbours": 2, "spins": "parallel", "J_meV": 11.6}, {"pair": "Co–Co", "distance_Å": 3.82, "neighbours": 4, "spins": "opposed", "J_meV": -1.8}, {"pair": "Co–Co", "distance_Å": 3.91, "neighbours": 2, "spins": "parallel", "J_meV": 0.29}, {"pair": "Co–Co", "distance_Å": 4.84, "neighbours": 8, "spins": "opposed", "J_meV": -1.8}, {"pair": "Co–Co", "distance_Å": 5.95, "neighbours": 2, "spins": "parallel", "J_meV": 7.2}, {"pair": "Co–Co", "distance_Å": 6.95, "neighbours": 8, "spins": "opposed", "J_meV": -0.3}, {"pair": "Co–Co", "distance_Å": 8.93, "neighbours": 2, "spins": "parallel", "J_meV": 0.9}]}, "structure": {"cell": {"a": 6.896, "c": 2.976}, "sites": [["Ta", "4g", 0.169, 0.669, 0], ["Co", "4h", 0.3698, 0.8698, 0.5], ["Pd", "2b", 0, 0, 0.5]], "relaxed_in": "r²SCAN", "starting_structure": "a calculated one from the Alexandria database"}, "ground_state": {"method": "r²SCAN", "program": "dft", "energy_above_hull_meV_per_atom": 57, "magnetic_order": "antiferromagnetic"}, "notes_on_the_results": {"notes": ["In this calculation it is a metal. The spins of Co are given the atoms' own moments, by Hirshfeld's partitioning, since the DFT code's figure for the moment that turns with each is much smaller, or of the other sign. The magnons depend on that choice, and are rough.", "All of one atom's couplings add up to: Co +53.6 meV. In such a sum each counts as positive where it favours this order. The model fades them out between 12 and 24 Å, and each sum is of the faded ones, though the chief couplings are given whole. In the model, parallel spins lie 20 meV per spin above this order, with the structure held.", "In the model this order is stable against every small turn, so no spiral, canting or other order lies lower.", "Moments this small change their size as they turn, which the model leaves out, so the temperatures may be wrong by a factor of two or more.", "The magnons are from linear spin-wave theory without anisotropy. The long waves' speed in the slowest direction couldn't be settled. The higher magnons would be broadened by the electrons' spin flips. The model holds these small moments at a fixed size, so its magnons may be far off.", "The response is on a k-mesh of 833 points, with a smearing of 0.1 eV.", "A metal's distant couplings converge slowly. In our test on 142 metals of up to 16 atoms, by the force theorem, a k-mesh 1.5 times as fine, with the couplings faded out by 36 Å, changed the mean-field temperature by a median 1%. It changed those stiffnesses and magnon speeds that we would give as values by a median 3%, and one in ten by over 14%, and it reversed the order's stability against small turns in 9 of the metals."]}, "run_times": {"this_property": ["r²SCAN single point (10 atoms, 108 k-points, spin-polarised, light settings): 12 s on 4 vCPUs (Intel Xeon).", "r²SCAN single point with exchange couplings (10 atoms, 833 k-points, spin-polarised): 7.4 min on 16 vCPUs (Intel Xeon).", "UppASD, classical Heisenberg Monte Carlo temperature scan with the model's ground state and spin waves (4 spins and 3,262 couplings per cell, supercells of some thousands of spins): 5.8 min on 4 vCPUs (AMD EPYC).", "Together these used 2.4 vCPU-hours."]}}